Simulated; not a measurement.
{"formula": "Ca3Au4Zn2Sn2", "space_group": "P-3m1", "property": "electric field gradients and quadrupole couplings", "method": {"name": "r²SCAN", "program": "dft", "known_error": "These runs use's own PAW data, which differ from the ground state's."}, "notes": ["The gradients are for atoms at rest. Vzz is the tensor's principal value of largest size. A coupling is the size of eQVzz/h, for the isotope's tabulated quadrupole moment Q (Stone, IAEA, INDC(NDS)-0833, 2021). A site's number counts its element's sites in the structure's order.", "Spin–orbit coupling is left out, which can move the gradients at and beside Au and Sn. In our tests it moved some heavy elements' by next to nothing, and Bi's in Bi₂Se₃ by over half."], "caution": "Some of these results are doubtful; see the notes after them.", "structure": {"cell": {"a": 4.599, "c": 13.956}, "sites": [["Ca", "1a", 0, 0, 0], ["Ca", "2c", 0, 0, 0.2626], ["Au", "2d", "1/3", "2/3", 0.1281], ["Au", "2d", "1/3", "2/3", 0.6211], ["Zn", "2d", "1/3", "2/3", 0.8631], ["Sn", "2d", "1/3", "2/3", 0.4168]], "relaxed_in": "r²SCAN", "starting_structure": "a calculated one from the Alexandria database"}, "values": {"sites": {"Ca1": {"Vzz_1e21_V_per_m2": -1.37, "asymmetry": 0.0, "isotope": "43Ca", "quadrupole_coupling_size_MHz": 1.35, "highest_NQR_line_MHz": 0.29}, "Ca2": {"Vzz_1e21_V_per_m2": -0.25, "asymmetry": 0.0, "isotope": "43Ca", "quadrupole_coupling_size_MHz": 0.242, "highest_NQR_line_MHz": 0.052}, "Au1": {"Vzz_1e21_V_per_m2": 29.9, "asymmetry": 0.0, "Vzz_axis": "along c", "isotope": "197Au", "quadrupole_coupling_size_MHz": 396, "highest_NQR_line_MHz": 198}, "Au2": {"Vzz_1e21_V_per_m2": 18.1, "asymmetry": 0.0, "Vzz_axis": "along c (towards a neighbouring Sn)", "isotope": "197Au", "quadrupole_coupling_size_MHz": 240, "highest_NQR_line_MHz": 120}, "Zn": {"Vzz_1e21_V_per_m2": 7.87, "asymmetry": 0.0, "isotope": "67Zn", "quadrupole_coupling_size_MHz": 23.2, "highest_NQR_line_MHz": 6.97}, "Sn": {"Vzz_1e21_V_per_m2": 13.6, "asymmetry": 0.0}}}, "ground_state": {"method": "r²SCAN", "program": "dft", "energy_above_hull_meV_per_atom": 125, "magnetic_order": "none"}, "notes_on_the_results": {"notes": ["By Löwdin's projections in the DFT code, Au1's d orbitals hold 9.74 electrons, and dxy + dx²−y² − (dxz + dyz)/2 − dz² is −0.04, with z along the axis of Vzz; Au2's d orbitals hold 9.63 electrons, and dxy + dx²−y² − (dxz + dyz)/2 − dz² is −0.01, with z along the axis of Vzz. These counts move charge from anions to cations, so they compare only between sites with like neighbours, and to about 0.03 electron. A positive imbalance makes Vzz more positive, but uneven p orbitals, which aren't counted, often outweigh it.", "The gradient at Au1 and Au2 is less sure than the known error says. Those of linear gold(I) were 11 to 38% too small, and those of square-planar gold(III) up to 1.9 mm/s off, most of all where the measured one is near zero.", "At Ca1, Ca2, Zn and Sn, a coarser mesh of k-points may change the gradient by up to a quarter, or by 0.04 × 10²¹ V/m² where it is small."]}, "run_times": {"this_property": ["r²SCAN single point with electric field gradients (11 atoms, 960 k-points): 2.5 min on 4 vCPUs (Intel Xeon).", "r²SCAN single point with electric field gradients on a coarser k-mesh as a check (11 atoms, 450 k-points): 31 s on 4 vCPUs (Intel Xeon).", "r²SCAN single point (11 atoms, 450 k-points): 1.7 min on 4 vCPUs (Intel Xeon).", "Together these used 19 vCPU-minutes."]}}